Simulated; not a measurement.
{"formula": "NbS3", "space_group": "P-1", "property": "point defect", "of": {"defect": "N on S's site", "site": ["S", "2i", 0.0352, 0.133, 0.837]}, "method": {"name": "r²SCAN+rVV10 supercell at one k-point, searched from several starting structures in PBEsol, corrected for its size, and set against HSE06's band edges", "program": "VASP 6.6.1, with our DFT code for the band edges and the permittivity, and pydefect 0.10.1 for the correction", "known_error": "Twenty-four acceptors' levels were 0.26 eV from measured ones on average, and mostly too deep; formation energies were 0.5 eV off for Schottky and Frenkel pairs, nearly all in halides, and a like calculation of neutral oxygen vacancies was 0.8 eV off."}, "notes": ["N₂ is taken as no richer than at 1000 K and 1 bar, and all else is at 0 K."], "caution": "Some of these results are doubtful; see the notes after them.", "values": {"host_band_gap_eV": 1.09, "stable_charges": [1, 0, -1], "transition_levels": [{"charges": "+1/0", "above_valence_band_eV": 0.5, "below_conduction_band_eV": 0.6}, {"charges": "0/-1", "above_valence_band_eV": 0.92, "below_conduction_band_eV": 0.17}], "formation_energy_with_fermi_level_at_valence_band_top_eV": {"+1": 1.43, "0": 1.93, "-1": 2.85}, "formation_energy_with_fermi_level_in_mid_gap_eV": 1.93, "growth_for_these_energies": {"favours_the_defect": "most", "chemical_potentials_from_elements_at_0_K_eV": {"N": -1.03, "S": -0.13}, "in_equilibrium_with": ["N₂ gas at 1000 K and 1 bar", "solid NbS₂ from the Materials Project"]}, "unpaired_electrons": {"+1": 0, "0": 1, "-1": 0}, "capture_of_a_carrier": {"charge_before": -1, "captures": "hole", "zero_phonon_line_eV": 0.92, "relaxation_energy_eV": 0.29, "mean_phonon_energy_meV": 35, "huang_rhys_factor": 8.3, "classical_barrier_to_nonradiative_capture_eV": 0.35, "emission_peak_if_radiative_eV": 0.63, "emission_width_at_300_K_eV": 0.31}}, "structure": {"cell": {"a": 4.995, "b": 6.755, "c": 9.184, "alpha": 90.07, "beta": 97.19, "gamma": 90.02}, "sites": [["Nb", "2i", 0.2137, 0.0973, 0.3447], ["Nb", "2i", 0.2166, 0.6492, 0.3537], ["S", "2i", 0.0244, 0.6229, 0.8127], ["S", "2i", 0.0352, 0.133, 0.837], ["S", "2i", 0.26, 0.3661, 0.544], ["S", "2i", 0.2651, 0.8856, 0.5633], ["S", "2i", 0.3661, 0.8678, 0.1564], ["S", "2i", 0.3779, 0.3764, 0.1857]], "relaxed_in": "r²SCAN+rVV10", "starting_structure": "a calculated one from the Materials Project"}, "ground_state": {"method": "r²SCAN+rVV10", "program": "our DFT code", "energy_above_hull_meV_per_atom": 21, "magnetic_order": "none"}, "notes_on_the_results": {"notes": ["Charges from +1 to −1 were calculated, in a supercell of 64 atoms whose images lie 11.4 Å apart. There, at one mean-value k-point, away from Γ, VASP relaxed eleven defect structures with PBEsol, and then, with r²SCAN+rVV10, the best at each charge that the defect held. A relaxation stops, often at its first step in the second functional, once it is predicted to gain under 4 meV more in the first or 8 meV in the second, and that gain is counted. One that runs out of steps may have up to 50 meV left. The size correction (after Kumagai and Oba) uses a static permittivity of 6.5 to 13.2 by axis. Of three sites it is on the one that is lowest at a charge of −1, by 0.29 and 0.60 eV in PBEsol. Its other charges were started only there, and on another site its levels may differ. Of the six sites that S has, only three were calculated.", "Aligned by the mean electrostatic potential, HSE06's valence-band top lies 0.36 eV below r²SCAN+rVV10's, and its conduction-band bottom 0.28 eV above r²SCAN+rVV10's, whose gap is 0.45 eV with the supercell's settings. Unless it is said below, a deep level stays put while those edges move, so its depth changes by that edge's shift.", "At a charge of −1, it has 1 S at 1.69 Å, where S had 1 S at 2.01 Å, and lies 0.5 Å off the site. At a charge of 0, with one unpaired electron and 80% of the atoms' spin on two Nb, it has 1 S at 1.71 Å, where S had 1 S at 2.01 Å, and lies 0.6 Å off the site. At a charge of +1, it has 1 S at 1.72 Å, where S had 1 S at 2.01 Å, and lies 0.7 Å off the site.", "At a charge of −1 the defect can capture a hole from the valence-band top, which frees 0.92 eV. The atoms then move, by 2.0 amu^½ Å in mass-weighted distance, and give 0.29 eV to phonons, so the emission peaks at 0.63 eV. By the forces that set off that motion, the phonons' mean energy is 35 meV, and so the Huang–Rhys factor is 8.3. That makes the band 0.24 eV wide at half its height in the cold, and 0.31 eV at 300 K. The two states' parabolas cross 0.35 eV up, which is the classical barrier to capture without light. Any error in HSE06's gap passes into these energies. Stiff modes rule the phonons' mean energy, so the Huang–Rhys factor is a lower bound. In our tests in GaN, this method's emission peaks were 0.15 to 0.9 eV too low.", "The level (0/−1) lies inside r²SCAN's own conduction band, and would leave the gap if it moved with that edge to HSE06's. Only the nearest neighbours are listed, so longer bonds may be left out.", "The remaining notes are on the crystal's structure and ground state.", "The crystal lies 21 meV per atom above another structure of this formula, one from the Materials Project in space group P2_1/m.", "In r²SCAN+rVV10, a gap as narrow as this crystal's is often half the real one, or less."]}, "run_times": {"this_property": ["Our DFT code, r²SCAN single point, 2 runs (16 atoms): 10 s (36 k-points) and 17 s (128 k-points) on 4 vCPUs.", "Our DFT code, r²SCAN single point with band energies, 2 runs (16 atoms, 84 k-points): 8 s (bands at 76 k-points) and 23 s (bands at 230 k-points) on 16 vCPUs.", "Our DFT code, r²SCAN single point with band energies, 3 runs (16 atoms): from 12 s (84 k-points, bands at 30 k-points) to 19 s (84 k-points, bands at 15 k-points) on 4 vCPUs, summing to 49 s.", "Our DFT code, HSE06 single point with band energies (16 atoms, 64 k-points, bands at 5 k-points): 87 s on 32 vCPUs (AMD EPYC).", "Our DFT code, r²SCAN DFPT Γ-point phonons, permittivity and Born charges with their ground state (16 atoms, 128 k-points, further k-points of its own for the field's response): 3.3 min on 16 vCPUs (AMD EPYC).", "pydefect, finite-size charge corrections, 11 runs: 2 to 3 s each on 4 vCPUs, summing to 24 s.", "Its runs, timed or not, include those on the perfect crystal, and any on an element, but not those behind its hull of competing phases."]}}